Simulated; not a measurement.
{"formula": "Mg2Nb2O7", "space_group": "P-1", "property": "electronic permittivity and Born charges", "method": {"name": "HSE06 perturbation theory, with the ions held, on the structure from r²SCAN", "program": "dft", "known_error": "In our tests of HSE06 on 19 crystals without moments, the electronic permittivity was typically 2% from the measured one, and at worst 35% too low."}, "notes": ["The indices and the reflectance, at normal incidence, hold well below the gap and above the vibrations, and the polarisability is by Clausius and Mossotti's relation. A single permittivity is a mean over directions, and the single index and the reflectance follow from the mean electronic permittivity. The principal indices are listed lowest first, and the birefringence is their spread.", "Tensors have x along a and y in the plane of a and b, and a Born tensor is that of the atom at its site's listed position, with a row for each direction of the field. An element's sites are numbered in the structure's order.", "The structure's stability wasn't tested in HSE06.", "The remaining notes are on the crystal's structure and ground state.", "In a wide-gap oxide of Ti, V, Nb, Ta, Mo or W, the gap in r²SCAN is typically 0 to 15% below the measured edge of absorption, by our tests."], "caution": "The crystal's structure or ground state is in some doubt; see the notes after the results.", "values": {"electronic_permittivity": 3.57, "refractive_index": 1.89, "principal_refractive_indices": [1.827, 1.899, 1.939], "birefringence": 0.112, "reflectance_below_the_gap": 0.095, "electronic_polarisability_Å3_per_formula_unit": 15.4, "electronic_permittivity_tensor": [[3.37, -0.05, -0.1], [-0.05, 3.66, 0.06], [-0.1, 0.06, 3.67]], "born_charges_e": [{"site": "Mg1", "mean": 2.38, "tensor": [[2.81, 0.08, -0.27], [-0.11, 2.22, -0.12], [0.18, -0.11, 2.11]]}, {"site": "Mg2", "mean": 2.3, "tensor": [[2.51, 0.28, 0.07], [0.18, 2.12, -0.44], [0.14, -0.04, 2.27]]}, {"site": "Nb1", "mean": 5.6, "tensor": [[4.57, -0.21, -0.46], [0.03, 5.76, 0.96], [-0.35, 0.05, 6.47]]}, {"site": "Nb2", "mean": 5.15, "tensor": [[4.46, -0.4, -0.33], [-0.47, 5.76, 0.12], [-0.89, 0.78, 5.23]]}, {"site": "O1", "mean": -2.08, "tensor": [[-2.12, 0.63, -0.57], [0.8, -1.94, 0.48], [-0.62, 0.64, -2.17]]}, {"site": "O2", "mean": -2.08, "tensor": [[-1.81, -1.01, 0.67], [-1.01, -2.79, 0.51], [0.66, 0.52, -1.63]]}, {"site": "O3", "mean": -2.06, "tensor": [[-2.44, -1.14, 0.74], [-0.95, -2.17, 0.39], [0.86, 0.32, -1.56]]}, {"site": "O4", "mean": -2.17, "tensor": [[-2.18, -0.02, -0.45], [-0.11, -1.78, -0.72], [-0.57, -0.89, -2.55]]}, {"site": "O5", "mean": -2.27, "tensor": [[-2.41, 0.02, -0.48], [-0.04, -1.51, -0.7], [-0.6, -0.51, -2.9]]}, {"site": "O6", "mean": -2.07, "tensor": [[-1.32, 0.07, -0.3], [0.07, -2.38, 1.42], [-0.27, 1.2, -2.49]]}, {"site": "O7", "mean": -2.72, "tensor": [[-2.06, 1.7, 1.39], [1.6, -3.29, -1.9], [1.47, -1.96, -2.79]]}]}, "structure": {"cell": {"a": 5.276, "b": 5.391, "c": 10.373, "alpha": 103.7, "beta": 95.19, "gamma": 100.25}, "sites": [["Mg", "2i", 0.0057, 0.2912, 0.0861], ["Mg", "2i", 0.0092, 0.2887, 0.5722], ["Nb", "2i", 0.3737, 0.3167, 0.8563], ["Nb", "2i", 0.4283, 0.2435, 0.3625], ["O", "2i", 0.1462, 0.4675, 0.7615], ["O", "2i", 0.1606, 0.0787, 0.9183], ["O", "2i", 0.1466, 0.0655, 0.4165], ["O", "2i", 0.2765, 0.5653, 0.5042], ["O", "2i", 0.291, 0.5966, 0.0227], ["O", "2i", 0.3356, 0.3664, 0.2194], ["O", "2i", 0.4418, 0.0598, 0.7056]], "relaxed_in": "r²SCAN", "starting_structure": "a guess, made by putting other elements into another crystal's structure, and relaxing or resizing it with learned potentials"}, "ground_state": {"method": "r²SCAN", "program": "dft", "energy_above_hull_meV_per_atom": 45, "magnetic_order": "none"}, "notes_on_the_results": {"notes": ["The remaining notes are on the crystal's structure and ground state.", "The crystal's relaxation moved far from the starting structure."]}, "run_times": {"this_property": ["HSE06 single point (22 atoms, 12 k-points): 12 s on 16 vCPUs (AMD EPYC).", "HSE06 DFPT permittivity and Born charges with their ground state (22 atoms, 12 k-points, further k-points of its own for the field's response): 70 s on 16 vCPUs (AMD EPYC).", "Together these used 22 vCPU-minutes."]}}